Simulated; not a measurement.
{"formula": "CoP2", "space_group": "P2_1/c", "property": "the band gap as a Kohn–Sham gap plus an explicit derivative discontinuity", "method": {"name": "the GLLB-SC potential, starting from the crystal as relaxed in r²SCAN", "program": "GPAW 26.7.0", "run_in": "GLLB-SC", "in_general": "Kuisma and colleagues' potential (2010) models exact exchange, and jumps when an electron is added. It runs self-consistently on the ground state's structure, in any antiferromagnetic order, without spin–orbit coupling. Against measured gaps (Tran and Blaha's list, 2017), at measured cells, ours err by 0.35 eV without bias for 29 common s–p semiconductors. They average 0.8 eV too high for 19 wide-gap insulators, and 0.9 too low for four copper(I) compounds. GPAW gives the levels and the discontinuity, and our own scripts find the band edges. Any check in JDFTx uses pseudopotentials from an atomic solver of our own, since it can't read GPAW's files."}, "values": {"band_gap_in_GLLB-SC_in_eV": 0.58, "excess_of_the_least_direct_gap_over_the_band_gap_in_GLLB-SC_in_eV": 0}, "structure": {"cell": {"a": 5.519, "b": 5.523, "c": 5.586, "beta": 114.34}, "sites": [["Co", "4e", 0.2279, 0.0019, 0.2123], ["P", "4e", 0.1607, 0.1279, 0.8187], ["P", "4e", 0.3424, 0.6262, 0.1327]], "relaxed_in": "r²SCAN", "starting_structure": "a measured one from the Crystallography Open Database"}, "notes_on_the_results": {"notes": ["Band gap in GLLB-SC, by GPAW, on the structure that r²SCAN gave: 0.58 eV, direct, at the zone-boundary point k = (0.5, 0, 0). Here k is in the reciprocal axes of the conventional cell.", "The Kohn–Sham levels lie 0.43 eV apart, and the derivative discontinuity raises the empty ones by 0.15 eV.", "Band gap in r²SCAN itself, by our DFT code in the ground state: 0.56 eV, indirect, from the zone-boundary point k = (0.5, 0, 0) to a point near k = (0.04, 0, 0.22)."]}, "run_times": {"this_calculation": ["GPAW, GLLB-SC ground state and band-edge search (12 atoms, 128 k-points): 2.2 min on 16 vCPUs (AMD EPYC)."]}}